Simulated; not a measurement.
{"formula": "BaCo6S8", "space_group": "R-3", "property": "relaxed structure and formation energy", "method": {"name": "r²SCAN", "program": "dft", "known_error": "On magnetic metals in our tests, it missed measured formation enthalpies by 0.08 eV per atom and volumes by 2% on average. Its competing phases and elements may have used any of our builds. Put on one zero, their energies agreed within 0.13 meV per atom in nine of ten, but about one magnetic run in fifty ended in another state."}, "notes": ["A learned potential took the relaxation's first steps, and DFT finished it. No distortion of lower symmetry was looked for, except any that an order of spins or orbitals brings, so the crystal may be unstable against one.", "The hull is built from a list of measured and predicted phases of these elements, in the same method. Most of those were relaxed by a learned potential and then loosely by DFT, which in a few left the potential's cell as it was.", "In our tests the cohesive energies of 22 transition metals missed by 0.4 eV per atom on average, and a compound carries its elements' errors in proportion.", "The states at the Fermi level are averaged over about 0.1 eV.", "A label such as S1 counts that element's sites, in the structure's order.", "The formation energy is relative to bcc Ba, ferromagnetic fcc Co (lower in r²SCAN than its usual form) and orthorhombic S₈.", "Our list of phases has no other structure of this formula, so none was compared.", "Without a U, r²SCAN can turn an insulating sulfide or selenide with moments into a metal, as r²SCAN did GaV₄S₈ in our tests, though most such metals had no gap in HSE06 either.", "r²SCAN can give a metal moments that are too large, or that the real one lacks, and can choose the wrong order."], "caution": "Some of these results are doubtful; see the notes after them.", "structure": {"cell": {"a": 8.903, "c": 11.092}, "sites": [["Ba", "3a", 0, 0, 0], ["Co", "18f", 0.0132, 0.1984, 0.39], ["S", "6c", 0, 0, 0.2696], ["S", "18f", 0.0246, 0.298, 0.5805]], "relaxed_in": "r²SCAN", "before_relaxation": {"source": "a calculated one from the Alexandria database", "space_group": "R-3", "cell": {"a": 8.845, "c": 11.049}, "sites": [["Ba", "3a", 0, 0, 0], ["Co", "18f", 0.0141, 0.1984, 0.3889], ["S", "6c", 0, 0, 0.2682], ["S", "18f", 0.0233, 0.2991, 0.5804]]}}, "values": {"formation_energy_eV_per_atom": -0.648, "energy_above_hull_meV_per_atom": 132, "cohesive_energy_eV_per_atom": 4.25, "band_gap_eV": 0.0, "states_at_fermi_level_per_eV_per_atom": 0.5, "unenhanced_sommerfeld_coefficient_mJ_per_K2_per_mol_of_atoms": 1.17, "density_g_per_cm3": 4.89, "volume_Å3_per_atom": 16.92, "magnetic_order": "antiferromagnetic", "kind_of_order_is_decided_in_this_method": true, "net_moment_μB_per_formula_unit": 0.0, "dimensions_of_bonding": 3, "is_polar": false, "nearest_neighbours_Å": {"Co–S": 2.17, "Ba–S": 2.99}, "neighbours": {"Ba": "8 S (2 at 2.99 and 6 at 3.20 Å) [BaS₈ cube]", "Co": "5 S at 2.17 to 2.30 Å [CoS₅ square pyramid]", "S1": "3 Co at 2.17 Å and 1 Ba at 2.99 Å", "S2": "4 Co at 2.25 to 2.30 Å and 1 Ba at 3.20 Å"}, "shortest_distances_of_other_pairs_Å": {"Co–Co": 2.87, "Ba–Co": 3.88}, "lowest_mixture_of_other_formulas": [{"formula": "Co3S4", "space_group": "Fd-3m", "share_of_atoms": 0.467, "formation_energy_eV_per_atom": -0.541, "structure_is_from": "the Materials Project"}, {"formula": "CoS", "space_group": "F-43m", "share_of_atoms": 0.4, "formation_energy_eV_per_atom": -0.51, "structure_is_from": "our own calculations"}, {"formula": "BaS", "space_group": "Fm-3m", "share_of_atoms": 0.133, "formation_energy_eV_per_atom": -2.428, "structure_is_from": "the Materials Project"}], "energy_above_that_mixture_meV_per_atom": 132}, "notes_on_the_results": {"notes": ["Through its 8 S, Ba shares edges with 6 Co, and corners with 18 Co. Through its 5 S, Co shares edges with 1 Ba and 5 Co, and corners with 3 Ba and 4 Co (Co–S–Co 125 to 141°).", "A non-collinear magnetic order, of which none was calculated, is likely to be lower.", "In its magnetic order, a distortion strains the crystal by up to 0.4% and shifts atoms by up to 0.01 Å, which is averaged out in the structure that is given. Before that averaging, 2/3 of Co has 5 S at 2.18 to 2.30 Å and 1/3 has 5 S at 2.17 to 2.29 Å."]}, "run_times": {"relaxation_and_ground_state": ["The learned potential PET-OMat, first guess at the structure, which DFT may not use (15 atoms): 9 s on 4 vCPUs (Intel Xeon).", "r²SCAN single point, 2 runs (15 atoms): 20 s (128 k-points, light settings) and 26 s (54 k-points, spin-polarised) on 4 vCPUs.", "r²SCAN single point, 32 runs (spin-polarised): from 7 s (15 atoms, 128 k-points, light settings) to 79 s (30 atoms, 6×6×6 k-mesh) on 16 vCPUs, summing to 14 min.", "r²SCAN relaxation, 10 runs (spin-polarised): from 26 s to 2.9 min (both of those: 15 atoms, 128 k-points, 8 steps) on 16 vCPUs, summing to 9.9 min.", "r²SCAN single point with band energies (30 atoms, 6×6×6 k-mesh, bands at 244 k-points, spin-polarised): 5.8 min on 16 vCPUs (Intel Xeon).", "Together these used 8.0 vCPU-hours."]}}